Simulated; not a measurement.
{"series": "ZrO2 with n La on cation sites and n H on anion sites, in a cell of 32 formula units, stress-free", "what_changes": "the number n", "about": "These values are gathered from the members' own records, and the series may have further members that aren't given here. A pair of members is compared in the methods that have both. The methods disagree on it if two put it in opposite orders, each by more than any stated margin, and it's otherwise too close to tell if one is within that margin. Signs are counted likewise. A percentage is null where the mean size is within the margin. Agreement between methods doesn't show that they're right.", "quantities": [{"quantity": "the monoclinic (P2₁/c) phase's energy over the polar phase's, in meV per formula unit", "methods_and_checks": ["DFT, from structures that the learned potential PET-MAD proposed. Each semilocal functional has its own relaxations, and any other method is a single point on those of r²SCAN+rVV10. The nearest checks against measurements follow, for r²SCAN+rVV10. The tetragonal phase's energy over the monoclinic's at 0 K, against the heats of that change in hot HfO2 and ZrO2: 28% too high on 2 values (mark 30%); the change is 98% off. This missed our marks. Whether the dopants with which one lab found a high remanent polarisation (Y, La, Sr, Ba, Nd, Sm and Er) favour polar over monoclinic HfO2, at 6.25%, more than those with a low one (Al, Ga, In, Mg, Co and Ni): 42 of 42 pairs go the right way. This met our marks. The order within either group wasn't tested. Which way HfO2's phases move with more Y, Sr, Ba, Mg or Ce, against experiment: 5 of 6 go the right way. This met our marks. The wrong one is Mg's."], "members": [{"member": "n = 0 (Zr32O64)", "r²SCAN+rVV10": -34.2, "r²SCAN": -50.4, "PBEsol": -52.7, "LDA": -39.5, "HSE06": -62.7, "RPA@r²SCAN": -39.3}, {"member": "n = 1 (Zr31LaO63H)", "r²SCAN+rVV10": -21.2, "r²SCAN": -36.9, "PBEsol": -38.9, "LDA": -25.6, "HSE06": -48.3}, {"member": "n = 2 (Zr30La2O62H2)", "r²SCAN+rVV10": -8.0, "r²SCAN": -22.8, "PBEsol": -24.8, "LDA": -11.5, "HSE06": -33.5}], "agreement": {"margin": 2.0, "all methods": {"on_each_member's_sign": {"agree": 3, "disagree": 0}, "on_each_pair's_order": {"agree": 3, "disagree": 0}}, "r²SCAN against r²SCAN+rVV10": {"on_each_member's_sign": {"agree": 3, "disagree": 0}, "on_each_pair's_order": {"agree": 3, "disagree": 0}, "mean_difference": -15.6, "mean_absolute_difference_as_percent_of_the_mean_size": 73.7, "mean_absolute_difference_in_changes_between_members_as_percent_of_their_mean_size": 5.3}, "PBEsol against r²SCAN+rVV10": {"on_each_member's_sign": {"agree": 3, "disagree": 0}, "on_each_pair's_order": {"agree": 3, "disagree": 0}, "mean_difference": -17.7, "mean_absolute_difference_as_percent_of_the_mean_size": 83.6, "mean_absolute_difference_in_changes_between_members_as_percent_of_their_mean_size": 6.5}, "LDA against r²SCAN+rVV10": {"on_each_member's_sign": {"agree": 3, "disagree": 0}, "on_each_pair's_order": {"agree": 3, "disagree": 0}, "mean_difference": -4.4, "mean_absolute_difference_as_percent_of_the_mean_size": 20.8, "mean_absolute_difference_in_changes_between_members_as_percent_of_their_mean_size": 6.9}, "HSE06 against r²SCAN+rVV10": {"on_each_member's_sign": {"agree": 3, "disagree": 0}, "on_each_pair's_order": {"agree": 3, "disagree": 0}, "mean_difference": -27.0, "mean_absolute_difference_as_percent_of_the_mean_size": 127.9, "mean_absolute_difference_in_changes_between_members_as_percent_of_their_mean_size": 11.5}}}, {"quantity": "the tetragonal (P4₂/nmc) phase's energy over the polar phase's, in meV per formula unit", "methods_and_checks": ["DFT, from structures that the learned potential PET-MAD proposed. Each semilocal functional has its own relaxations, and any other method is a single point on those of r²SCAN+rVV10. The nearest checks against measurements follow, for r²SCAN+rVV10. The tetragonal phase's energy over the monoclinic's at 0 K, against the heats of that change in hot HfO2 and ZrO2: 28% too high on 2 values (mark 30%); the change is 98% off. This missed our marks. Whether the dopants with which one lab found a high remanent polarisation (Y, La, Sr, Ba, Nd, Sm and Er) favour polar over monoclinic HfO2, at 6.25%, more than those with a low one (Al, Ga, In, Mg, Co and Ni): 42 of 42 pairs go the right way. This met our marks. The order within either group wasn't tested. Which way HfO2's phases move with more Y, Sr, Ba, Mg or Ce, against experiment: 5 of 6 go the right way. This met our marks. The wrong one is Mg's."], "members": [{"member": "n = 0 (Zr32O64)", "r²SCAN+rVV10": 26.8, "r²SCAN": 30.4, "PBEsol": 26.0, "LDA": 10.1, "HSE06": 31.7, "RPA@r²SCAN": 24.3}, {"member": "n = 1 (Zr31LaO63H)", "r²SCAN+rVV10": 31.5, "r²SCAN": 34.6, "PBEsol": 29.3, "LDA": 14.7, "HSE06": 35.6}, {"member": "n = 2 (Zr30La2O62H2)", "r²SCAN+rVV10": 24.3, "r²SCAN": 27.3, "PBEsol": 20.8, "LDA": 6.4, "HSE06": 27.3}], "agreement": {"margin": 2.0, "all methods": {"on_each_member's_sign": {"agree": 3, "disagree": 0}, "on_each_pair's_order": {"agree": 3, "disagree": 0}}, "r²SCAN against r²SCAN+rVV10": {"on_each_member's_sign": {"agree": 3, "disagree": 0}, "on_each_pair's_order": {"agree": 3, "disagree": 0}, "mean_difference": 3.23, "mean_absolute_difference_as_percent_of_the_mean_size": 11.7, "mean_absolute_difference_in_changes_between_members_as_percent_of_their_mean_size": 8.3}, "PBEsol against r²SCAN+rVV10": {"on_each_member's_sign": {"agree": 3, "disagree": 0}, "on_each_pair's_order": {"agree": 3, "disagree": 0}, "mean_difference": -2.17, "mean_absolute_difference_as_percent_of_the_mean_size": 7.9, "mean_absolute_difference_in_changes_between_members_as_percent_of_their_mean_size": 37.5}, "LDA against r²SCAN+rVV10": {"on_each_member's_sign": {"agree": 3, "disagree": 0}, "on_each_pair's_order": {"agree": 3, "disagree": 0}, "mean_difference": -17.1, "mean_absolute_difference_as_percent_of_the_mean_size": 62.2, "mean_absolute_difference_in_changes_between_members_as_percent_of_their_mean_size": 16.7}, "HSE06 against r²SCAN+rVV10": {"on_each_member's_sign": {"agree": 3, "disagree": 0}, "on_each_pair's_order": {"agree": 3, "disagree": 0}, "mean_difference": 4.0, "mean_absolute_difference_as_percent_of_the_mean_size": 14.5, "mean_absolute_difference_in_changes_between_members_as_percent_of_their_mean_size": 26.4}}}, {"quantity": "the polar phase's gap, in eV", "methods_and_checks": ["DFT, from structures that the learned potential PET-MAD proposed. Each semilocal functional has its own relaxations, and any other method is a single point on those of r²SCAN+rVV10. The gap counts a defect's level. The nearest checks against measurements follow. The HSE06 gap, against a film of Hf0.5Zr0.5O2: 6% too high on 1 value (mark 10%). This met our marks."], "members": [{"member": "n = 0 (Zr32O64)", "r²SCAN+rVV10": 4.4, "r²SCAN": 4.4, "PBEsol": 3.87, "LDA": 3.9, "HSE06": 5.52, "G₀W₀@r²SCAN": 5.76}, {"member": "n = 1 (Zr31LaO63H)", "r²SCAN+rVV10": 4.31, "r²SCAN": 4.33, "PBEsol": 3.8, "LDA": 3.81, "HSE06": 5.42}, {"member": "n = 2 (Zr30La2O62H2)", "r²SCAN+rVV10": 4.29, "r²SCAN": 4.31, "PBEsol": 3.76, "LDA": 3.75, "HSE06": 5.35}], "agreement": {"margin": 0.03, "all methods": {"on_each_member's_sign": {"agree": 3, "disagree": 0}, "on_each_pair's_order": {"agree": 2, "disagree": 0, "too_close_to_tell": 1}}, "r²SCAN against r²SCAN+rVV10": {"on_each_member's_sign": {"agree": 3, "disagree": 0}, "on_each_pair's_order": {"agree": 2, "disagree": 0, "too_close_to_tell": 1}, "mean_difference": 0.0133, "mean_absolute_difference_as_percent_of_the_mean_size": 0.3, "mean_absolute_difference_in_changes_between_members_as_percent_of_their_mean_size": 18.2}, "PBEsol against r²SCAN+rVV10": {"on_each_member's_sign": {"agree": 3, "disagree": 0}, "on_each_pair's_order": {"agree": 2, "disagree": 0, "too_close_to_tell": 1}, "mean_difference": -0.523, "mean_absolute_difference_as_percent_of_the_mean_size": 12.1, "mean_absolute_difference_in_changes_between_members_as_percent_of_their_mean_size": 18.2}, "LDA against r²SCAN+rVV10": {"on_each_member's_sign": {"agree": 3, "disagree": 0}, "on_each_pair's_order": {"agree": 2, "disagree": 0, "too_close_to_tell": 1}, "mean_difference": -0.513, "mean_absolute_difference_as_percent_of_the_mean_size": 11.8, "mean_absolute_difference_in_changes_between_members_as_percent_of_their_mean_size": 36.4}, "HSE06 against r²SCAN+rVV10": {"on_each_member's_sign": {"agree": 3, "disagree": 0}, "on_each_pair's_order": {"agree": 2, "disagree": 0, "too_close_to_tell": 1}, "mean_difference": 1.1, "mean_absolute_difference_as_percent_of_the_mean_size": 25.3, "mean_absolute_difference_in_changes_between_members_as_percent_of_their_mean_size": 54.5}}}, {"quantity": "the barrier to uniform reversal by the tetragonal structure, in meV per formula unit", "methods_and_checks": ["DFT, from structures that the learned potential PET-MAD proposed. Each semilocal functional has its own relaxations, and any other method is a single point on those of r²SCAN+rVV10. A barrier is its top over the starting state, so it leaves out the larger climb from any lower structure on the way. Barriers have no measured values. The nearest checks against measurements follow, for r²SCAN+rVV10. The steepest slope of a uniform reversal's energy against its polarisation, on the route where it's least, against the coercive fields along c of (111) HfO2 films with Ce, Y or Zr: 7.7 times as large on 5 values (mark 50%). This missed our marks. Films switch by nuclei and moving walls."], "members": [{"member": "n = 0 (Zr32O64)", "r²SCAN+rVV10": 42.2, "r²SCAN": 40.8, "PBEsol": 41.5, "LDA": 39.0, "HSE06": 41.1, "RPA@r²SCAN": 45.6}, {"member": "n = 1 (Zr31LaO63H)", "r²SCAN+rVV10": 44.3, "r²SCAN": 42.6, "PBEsol": 42.5, "LDA": 40.4, "HSE06": 42.4}, {"member": "n = 2 (Zr30La2O62H2)", "r²SCAN+rVV10": 51.9, "r²SCAN": 49.7, "PBEsol": 48.6, "LDA": 46.9, "HSE06": 49.0}], "agreement": {"margin": 2.0, "all methods": {"on_each_member's_sign": {"agree": 3, "disagree": 0}, "on_each_pair's_order": {"agree": 2, "disagree": 0, "too_close_to_tell": 1}}, "r²SCAN against r²SCAN+rVV10": {"on_each_member's_sign": {"agree": 3, "disagree": 0}, "on_each_pair's_order": {"agree": 2, "disagree": 0, "too_close_to_tell": 1}, "mean_difference": -1.77, "mean_absolute_difference_as_percent_of_the_mean_size": 3.8, "mean_absolute_difference_in_changes_between_members_as_percent_of_their_mean_size": 8.2}, "PBEsol against r²SCAN+rVV10": {"on_each_member's_sign": {"agree": 3, "disagree": 0}, "on_each_pair's_order": {"agree": 2, "disagree": 0, "too_close_to_tell": 1}, "mean_difference": -1.93, "mean_absolute_difference_as_percent_of_the_mean_size": 4.2, "mean_absolute_difference_in_changes_between_members_as_percent_of_their_mean_size": 26.8}, "LDA against r²SCAN+rVV10": {"on_each_member's_sign": {"agree": 3, "disagree": 0}, "on_each_pair's_order": {"agree": 2, "disagree": 0, "too_close_to_tell": 1}, "mean_difference": -4.03, "mean_absolute_difference_as_percent_of_the_mean_size": 8.7, "mean_absolute_difference_in_changes_between_members_as_percent_of_their_mean_size": 18.6}, "HSE06 against r²SCAN+rVV10": {"on_each_member's_sign": {"agree": 3, "disagree": 0}, "on_each_pair's_order": {"agree": 2, "disagree": 0, "too_close_to_tell": 1}, "mean_difference": -1.97, "mean_absolute_difference_as_percent_of_the_mean_size": 4.3, "mean_absolute_difference_in_changes_between_members_as_percent_of_their_mean_size": 18.6}}}, {"quantity": "the barrier to uniform reversal across the cation planes, in meV per formula unit", "methods_and_checks": ["DFT, from structures that the learned potential PET-MAD proposed. Each semilocal functional has its own relaxations, and any other method is a single point on those of r²SCAN+rVV10. A barrier is its top over the starting state, so it leaves out the larger climb from any lower structure on the way. Barriers have no measured values. The nearest checks against measurements follow, for r²SCAN+rVV10. The steepest slope of a uniform reversal's energy against its polarisation, on the route where it's least, against the coercive fields along c of (111) HfO2 films with Ce, Y or Zr: 7.7 times as large on 5 values (mark 50%). This missed our marks. Films switch by nuclei and moving walls."], "members": [{"member": "n = 0 (Zr32O64)", "r²SCAN+rVV10": 129.1, "r²SCAN": 142.4, "PBEsol": 134.8, "LDA": 130.7, "HSE06": 163.8, "RPA@r²SCAN": 144.0}, {"member": "n = 1 (Zr31LaO63H)", "r²SCAN+rVV10": 128.4, "r²SCAN": 140.6, "PBEsol": 133.4, "LDA": 130.8, "HSE06": 160.6}, {"member": "n = 2 (Zr30La2O62H2)", "r²SCAN+rVV10": 125.4, "r²SCAN": 136.1, "PBEsol": 128.4, "LDA": 127.4, "HSE06": 154.2}], "agreement": {"margin": 2.0, "all methods": {"on_each_member's_sign": {"agree": 3, "disagree": 0}, "on_each_pair's_order": {"agree": 2, "disagree": 0, "too_close_to_tell": 1}}, "r²SCAN against r²SCAN+rVV10": {"on_each_member's_sign": {"agree": 3, "disagree": 0}, "on_each_pair's_order": {"agree": 2, "disagree": 0, "too_close_to_tell": 1}, "mean_difference": 12.1, "mean_absolute_difference_as_percent_of_the_mean_size": 9.5, "mean_absolute_difference_in_changes_between_members_as_percent_of_their_mean_size": 70.3}, "PBEsol against r²SCAN+rVV10": {"on_each_member's_sign": {"agree": 3, "disagree": 0}, "on_each_pair's_order": {"agree": 2, "disagree": 0, "too_close_to_tell": 1}, "mean_difference": 4.57, "mean_absolute_difference_as_percent_of_the_mean_size": 3.6, "mean_absolute_difference_in_changes_between_members_as_percent_of_their_mean_size": 73.0}, "LDA against r²SCAN+rVV10": {"on_each_member's_sign": {"agree": 3, "disagree": 0}, "on_each_pair's_order": {"agree": 2, "disagree": 0, "too_close_to_tell": 1}, "mean_difference": 2.0, "mean_absolute_difference_as_percent_of_the_mean_size": 1.6, "mean_absolute_difference_in_changes_between_members_as_percent_of_their_mean_size": 21.6}, "HSE06 against r²SCAN+rVV10": {"on_each_member's_sign": {"agree": 3, "disagree": 0}, "on_each_pair's_order": {"agree": 2, "disagree": 0, "too_close_to_tell": 1}, "mean_difference": 31.9, "mean_absolute_difference_as_percent_of_the_mean_size": 25.0, "mean_absolute_difference_in_changes_between_members_as_percent_of_their_mean_size": 159.5}}}, {"quantity": "the barrier on the lowest free path found, in meV per formula unit", "methods_and_checks": ["DFT, from structures that the learned potential PET-MAD proposed. Each semilocal functional has its own relaxations, and any other method is a single point on those of r²SCAN+rVV10. A barrier is its top over the starting state, so it leaves out the larger climb from any lower structure on the way. On a free path the rows of atoms needn't reverse in step, so its barrier depends on the cell's size. The main method is r²SCAN+rVV10. The other methods have only the saddle that is highest in the main one. Barriers have no measured values. The nearest checks against measurements follow, for r²SCAN+rVV10. The steepest slope of a uniform reversal's energy against its polarisation, on the route where it's least, against the coercive fields along c of (111) HfO2 films with Ce, Y or Zr: 7.7 times as large on 5 values (mark 50%). This missed our marks. Films switch by nuclei and moving walls."], "members": [{"member": "n = 0 (Zr32O64)", "note": "Its rows are in step at its top.", "r²SCAN+rVV10": 42.2, "r²SCAN": 40.8, "PBEsol": 41.6, "LDA": 38.3, "HSE06": 40.9}, {"member": "n = 1 (Zr31LaO63H)", "note": "Its rows are in step at its top.", "r²SCAN+rVV10": 42.4, "r²SCAN": 41.1, "PBEsol": 40.4, "LDA": 37.2, "HSE06": 40.5}, {"member": "n = 2 (Zr30La2O62H2)", "r²SCAN+rVV10": 36.5, "r²SCAN": 41.4, "PBEsol": 37.1, "LDA": 35.9, "HSE06": 47.1}], "agreement": {"margin": 2.0, "all methods": {"on_each_member's_sign": {"agree": 3, "disagree": 0}, "on_each_pair's_order": {"agree": 0, "disagree": 2, "too_close_to_tell": 1}}, "r²SCAN against r²SCAN+rVV10": {"on_each_member's_sign": {"agree": 3, "disagree": 0}, "on_each_pair's_order": {"agree": 0, "disagree": 0, "too_close_to_tell": 3}, "mean_difference": 0.733, "mean_absolute_difference_as_percent_of_the_mean_size": 6.3, "mean_absolute_difference_in_changes_between_members_as_percent_of_their_mean_size": 106.8}, "PBEsol against r²SCAN+rVV10": {"on_each_member's_sign": {"agree": 3, "disagree": 0}, "on_each_pair's_order": {"agree": 2, "disagree": 0, "too_close_to_tell": 1}, "mean_difference": -0.667, "mean_absolute_difference_as_percent_of_the_mean_size": 2.6, "mean_absolute_difference_in_changes_between_members_as_percent_of_their_mean_size": 44.1}, "LDA against r²SCAN+rVV10": {"on_each_member's_sign": {"agree": 3, "disagree": 0}, "on_each_pair's_order": {"agree": 1, "disagree": 0, "too_close_to_tell": 2}, "mean_difference": -3.23, "mean_absolute_difference_as_percent_of_the_mean_size": 8.0, "mean_absolute_difference_in_changes_between_members_as_percent_of_their_mean_size": 78.0}, "HSE06 against r²SCAN+rVV10": {"on_each_member's_sign": {"agree": 3, "disagree": 0}, "on_each_pair's_order": {"agree": 0, "disagree": 2, "too_close_to_tell": 1}, "mean_difference": 2.47, "mean_absolute_difference_as_percent_of_the_mean_size": 11.4, "mean_absolute_difference_in_changes_between_members_as_percent_of_their_mean_size": 211.9}}}, {"quantity": "the polarisation that reverses by the tetragonal structure, in μC/cm²", "methods_and_checks": ["DFT, from structures that the learned potential PET-MAD proposed. Each semilocal functional has its own relaxations, and any other method is a single point on those of r²SCAN+rVV10. The nearest checks against measurements follow, for r²SCAN+rVV10. The polarisation by the tetragonal route, against spontaneous ones inferred from Y-doped HfO2 films: 12% off on 3 values (mark 20%). This met our marks. That polarisation, against √3 times the remanent one of (111) HfO2 films with Ce, Y or Zr: 2.1 times as large on 5 values (mark 20%); the changes are 46% off; 2 of 2 go the right way. This missed our marks. A remanent value counts only the part of a film that is polar and switches."], "members": [{"member": "n = 0 (Zr32O64)", "r²SCAN+rVV10": 53.7, "r²SCAN": 51.7, "PBEsol": 54.5, "LDA": 56.4}, {"member": "n = 1 (Zr31LaO63H)", "r²SCAN+rVV10": 50.9, "r²SCAN": 48.8, "PBEsol": 51.5, "LDA": 53.4}, {"member": "n = 2 (Zr30La2O62H2)", "r²SCAN+rVV10": 47.5, "r²SCAN": 45.5, "PBEsol": 48.0, "LDA": 49.4}], "agreement": {"margin": 0.3, "all methods": {"on_each_member's_sign": {"agree": 3, "disagree": 0}, "on_each_pair's_order": {"agree": 3, "disagree": 0}}, "r²SCAN against r²SCAN+rVV10": {"on_each_member's_sign": {"agree": 3, "disagree": 0}, "on_each_pair's_order": {"agree": 3, "disagree": 0}, "mean_difference": -2.03, "mean_absolute_difference_as_percent_of_the_mean_size": 4.0, "mean_absolute_difference_in_changes_between_members_as_percent_of_their_mean_size": 1.6}, "PBEsol against r²SCAN+rVV10": {"on_each_member's_sign": {"agree": 3, "disagree": 0}, "on_each_pair's_order": {"agree": 3, "disagree": 0}, "mean_difference": 0.633, "mean_absolute_difference_as_percent_of_the_mean_size": 1.2, "mean_absolute_difference_in_changes_between_members_as_percent_of_their_mean_size": 4.8}, "LDA against r²SCAN+rVV10": {"on_each_member's_sign": {"agree": 3, "disagree": 0}, "on_each_pair's_order": {"agree": 3, "disagree": 0}, "mean_difference": 2.37, "mean_absolute_difference_as_percent_of_the_mean_size": 4.7, "mean_absolute_difference_in_changes_between_members_as_percent_of_their_mean_size": 12.9}}}, {"quantity": "the polarisation that reverses across the cation planes, in μC/cm²", "methods_and_checks": ["DFT, from structures that the learned potential PET-MAD proposed. Each semilocal functional has its own relaxations, and any other method is a single point on those of r²SCAN+rVV10. The nearest checks against measurements follow, for r²SCAN+rVV10. The polarisation by the tetragonal route, against spontaneous ones inferred from Y-doped HfO2 films: 12% off on 3 values (mark 20%). This met our marks. That polarisation, against √3 times the remanent one of (111) HfO2 films with Ce, Y or Zr: 2.1 times as large on 5 values (mark 20%); the changes are 46% off; 2 of 2 go the right way. This missed our marks. A remanent value counts only the part of a film that is polar and switches."], "members": [{"member": "n = 0 (Zr32O64)", "r²SCAN+rVV10": 66.5, "r²SCAN": 67.8, "PBEsol": 66.2, "LDA": 66.1}, {"member": "n = 1 (Zr31LaO63H)", "r²SCAN+rVV10": 65.8, "r²SCAN": 67.4, "PBEsol": 65.9, "LDA": 65.8}, {"member": "n = 2 (Zr30La2O62H2)", "r²SCAN+rVV10": 65.1, "r²SCAN": 66.7, "PBEsol": 65.4, "LDA": 65.4}], "agreement": {"margin": 0.3, "all methods": {"on_each_member's_sign": {"agree": 3, "disagree": 0}, "on_each_pair's_order": {"agree": 2, "disagree": 0, "too_close_to_tell": 1}}, "r²SCAN against r²SCAN+rVV10": {"on_each_member's_sign": {"agree": 3, "disagree": 0}, "on_each_pair's_order": {"agree": 3, "disagree": 0}, "mean_difference": 1.5, "mean_absolute_difference_as_percent_of_the_mean_size": 2.3, "mean_absolute_difference_in_changes_between_members_as_percent_of_their_mean_size": 21.4}, "PBEsol against r²SCAN+rVV10": {"on_each_member's_sign": {"agree": 3, "disagree": 0}, "on_each_pair's_order": {"agree": 2, "disagree": 0, "too_close_to_tell": 1}, "mean_difference": 0.0333, "mean_absolute_difference_as_percent_of_the_mean_size": 0.4, "mean_absolute_difference_in_changes_between_members_as_percent_of_their_mean_size": 42.9}, "LDA against r²SCAN+rVV10": {"on_each_member's_sign": {"agree": 3, "disagree": 0}, "on_each_pair's_order": {"agree": 2, "disagree": 0, "too_close_to_tell": 1}, "mean_difference": -0.0333, "mean_absolute_difference_as_percent_of_the_mean_size": 0.4, "mean_absolute_difference_in_changes_between_members_as_percent_of_their_mean_size": 50.0}}}]}